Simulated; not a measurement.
{"formula": "C8H10N8O2", "space_group": "P2_1/c", "property": "spin–orbit splittings at the band edges", "method": {"name": "r²SCAN with spin–orbit coupling", "program": "dft", "known_error": "In our tests on 11 semiconductors with no atom heavier than tellurium, r²SCAN's split-off energies were typically 5% under the measured ones (in Carrier and Wei, arXiv:cond-mat/0403409), while its gaps are usually too narrow, and its spin splittings have had only one test against measurement (Sakano et al., arXiv:1205.3005)."}, "notes": ["The bands, and so the gap, were made self-consistent with spin–orbit coupling, with no atom moved.", "The crystal has an inversion, which with time reversal keeps every level twofold, so no band's spins are split.", "The remaining notes are on the crystal's structure and ground state.", "In a crystal of molecules, the gap in r²SCAN+rVV10 was typically 35 to 45% narrower than by G₀W₀ in our tests."], "structure": {"cell": {"a": 3.598, "b": 12.285, "c": 11.476, "beta": 91.44}, "sites": [["C", "4e", 0.0597, 0.0947, 0.0639], ["C", "4e", 0.1029, 0.5999, 0.5478], ["C", "4e", 0.1615, 0.5043, 0.6117], ["C", "4e", 0.2122, 0.7049, 0.5952], ["H", "4e", 0.1057, 0.1682, 0.114], ["H", "4e", 0.0972, 0.1387, 0.5825], ["H", "4e", 0.247, 0.0273, 0.6317], ["H", "4e", 0.2836, 0.5064, 0.6988], ["H", "4e", 0.4782, 0.1692, 0.7413], ["O", "4e", 0.2069, 0.1037, 0.6522], ["N", "4e", 0.1447, 0.6984, 0.0467], ["N", "4e", 0.2949, 0.6243, 0.1196], ["N", "4e", 0.3997, 0.7225, 0.6962], ["N", "4e", 0.4499, 0.6706, 0.2096]], "relaxed_in": "r²SCAN+rVV10", "starting_structure": "a measured one from the Crystallography Open Database"}, "values": {"r²SCAN_gap_without_the_coupling_eV": 3.18, "r²SCAN_gap_with_the_coupling_eV": 3.18, "valence_top_at": "Γ", "conduction_bottom_at": "Γ", "valence_spin_splitting_meV": 0, "valence_spin_splitting_coefficient_α_eV_Å": 0, "conduction_spin_splitting_meV": 0, "conduction_spin_splitting_coefficient_α_eV_Å": 0}, "ground_state": {"method": "r²SCAN+rVV10", "program": "dft", "energy_above_hull_meV_per_atom": 240, "magnetic_order": "none"}, "notes_on_the_results": {"notes": ["Without the coupling, neither edge is a threefold level that lies clear of the other bands, so no split-off energy is given.", "The remaining notes are on the crystal's structure and ground state.", "Its volume ends 5% smaller than in the measured structure from which it began. The calculation leaves out thermal and zero-point expansion."]}, "run_times": {"this_property": ["r²SCAN single point, 2 runs (56 atoms): 7 s (24 k-points) and 16 s (90 k-points) on 16 vCPUs (AMD EPYC).", "r²SCAN single point with band energies, 2 runs (56 atoms, 24 k-points): 8 s (bands at 15 k-points) and 20 s (bands at 74 k-points) on 16 vCPUs.", "r²SCAN+SOC single point with band energies (56 atoms, 24 k-points, with a search for the band edges over many further k-points): 38 s on 16 vCPUs (AMD EPYC).", "Together these used 24 vCPU-minutes."]}}